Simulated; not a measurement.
{"material": "amorphous Si₆₂Al₃₁B₇ oxide", "nominal_atomic_percent": {"Al": 11.03, "B": 2.49, "O": 64.41, "Si": 22.06}, "how_its_cells_were_made": "The learned potential PET-MAD-S 1.6 cooled 6 melts of about 101 atoms (starting temperature 3900 to 4500 K) at 110 to 120 K/ps, with its pressure corrected to DFT's, to 45% of their starting temperature, and then to 300 K in a few ps. VASP, in r²SCAN+rVV10 without spin, then relaxed each glass's atoms and volume at 0 K. Springs kept the hot anions from pairing. So fast a quench leaves more disorder than a real glass has, and the composition may really crystallise or unmix.", "cell": "Number 3 of 6. One cell's values scatter about the glass's.", "atoms_in_the_cell": {"Al": 11, "B": 3, "O": 65, "Si": 22}, "structure": {"method": "A learned potential's quench, last relaxed in r²SCAN+rVV10 by our DFT code.", "cubic_cell_side_angstrom": 11.088, "positions_angstrom": {"Al": [[6.95, 5.81, 5.75], [2.79, 0.16, 3.65], [4.21, 4.56, 10.53], [0.3, 10.93, 10.45], [2.24, 5.15, 4.43], [1.81, 2.6, 0.18], [9.61, 1.58, 4.69], [7.89, 10.95, 5.75], [10.43, 2.52, 7.66], [5.85, 1.18, 3.44], [11.01, 6.34, 2.58]], "B": [[4.13, 1.0, 1.24], [1.48, 10.45, 7.84], [0.86, 7.29, 0.4]], "O": [[8.86, 10.07, 6.88], [6.86, 7.12, 8.99], [5.42, 3.35, 10.28], [8.16, 6.98, 5.7], [2.25, 9.76, 2.95], [0.51, 10.38, 6.85], [1.19, 10.18, 0.62], [8.16, 1.67, 5.9], [7.03, 10.08, 10.57], [3.07, 1.54, 0.65], [2.48, 2.11, 6.37], [8.94, 1.6, 0.59], [0.68, 3.24, 8.4], [10.0, 5.73, 1.36], [5.53, 5.73, 4.55], [8.64, 8.49, 3.65], [1.21, 10.99, 9.02], [5.72, 2.81, 3.92], [8.11, 3.79, 1.7], [4.61, 5.73, 9.34], [5.29, 10.12, 7.06], [9.62, 2.29, 3.16], [10.41, 8.48, 5.51], [10.77, 9.99, 2.86], [3.54, 4.28, 3.68], [7.78, 5.58, 10.97], [8.44, 10.05, 1.67], [1.62, 5.8, 2.88], [0.58, 7.88, 1.69], [1.17, 3.94, 5.03], [4.61, 3.77, 6.02], [5.26, 0.55, 0.63], [9.42, 6.41, 9.16], [4.22, 0.81, 2.66], [0.28, 7.8, 10.4], [5.54, 6.45, 6.83], [6.31, 10.84, 4.82], [9.64, 1.71, 9.0], [2.73, 9.93, 7.57], [0.9, 5.9, 8.71], [2.48, 3.89, 10.06], [1.45, 3.74, 1.42], [4.36, 8.08, 8.37], [3.06, 6.44, 5.35], [9.78, 3.83, 10.7], [2.8, 4.48, 7.58], [10.91, 1.89, 5.9], [10.23, 6.39, 4.08], [1.6, 1.37, 4.02], [4.97, 8.38, 5.1], [10.72, 8.29, 8.03], [3.76, 10.81, 5.0], [9.76, 10.34, 10.46], [8.47, 8.09, 10.94], [9.3, 3.68, 7.12], [4.53, 10.35, 9.61], [8.99, 10.99, 4.31], [1.63, 6.2, 0.39], [7.27, 1.28, 2.53], [3.8, 5.06, 1.06], [6.82, 3.14, 7.91], [0.33, 1.67, 10.88], [4.34, 2.3, 8.15], [7.31, 4.18, 5.59], [6.37, 1.1, 9.32]], "Si": [[2.26, 5.11, 1.48], [1.64, 4.45, 8.71], [4.57, 6.85, 5.44], [5.35, 6.83, 8.5], [4.9, 4.05, 4.45], [4.19, 9.67, 8.2], [5.0, 9.99, 5.47], [8.93, 4.74, 0.67], [5.74, 2.53, 8.95], [0.98, 9.53, 2.03], [9.87, 2.22, 10.5], [9.19, 9.89, 3.07], [3.54, 3.14, 7.04], [5.81, 11.07, 10.32], [9.35, 7.52, 4.77], [8.45, 2.23, 2.03], [10.34, 9.35, 6.86], [8.1, 6.84, 10.01], [7.86, 3.17, 6.69], [10.89, 7.05, 9.03], [1.32, 2.36, 5.25], [8.48, 9.7, 0.07]]}}, "density": {"method": "The volume that VASP's r²SCAN+rVV10 gave after the learned potential's quench.", "known_error": "It was 4% from the measured density (root mean square) in 45 oxide glasses and dense films.", "g_per_cm3": 2.42}, "thermal_conductivity": {"method": "Calculated by the harmonic theory of Allen and Feldman, in r²SCAN+rVV10 without spin, by our plane-wave PAW DFT code. That relaxed the cell's atoms again at its volume, to 0.003 eV/Å, and found its force constants by perturbation theory, at 500 eV and Γ. They were interpolated to 4×4×4 wavevectors, with the long-ranged forces of the Born charges. A mode's diffusivity sums its couplings to the others by the heat flux, and we gave that sum's delta function a Gaussian's standard deviation of 1.5 meV, which is four spacings of the lower half of the modes. The modes have Bose–Einstein statistics, and the structure is frozen at every temperature. Anharmonicity, the long free paths of sound waves, any electrons' heat and a film's interfaces are left out.", "known_error": "It usually reads low, and it failed its check on films. For about 55 bulk oxide glasses at room temperature, it gave a median 0.8 of the measured value, and 0.65 to 1.1 for eight in ten. About a quarter of those were measured as diffusivities, which we multiplied by our own heat capacities. For 19 oxide and nitride films the median was 0.8 too, but that range was 0.5 to 1.6, and it predicted the changes between one laboratory's films no better than assuming none. In–Zn and In–Ga–Zn oxides read 0.45 to 0.75, and no oxide of Hf or Zr could be checked. Other temperatures are nearly unchecked, and the cold values can be much lower still, as Si₃N₄'s was at 100 K.", "at_300_k_w_per_m_k": 0.949, "along_x_y_and_z_at_300_k_w_per_m_k": [0.973, 0.93, 0.944], "by_temperature_w_per_m_k": {"100 K": 0.459, "150 K": 0.647, "200 K": 0.78, "250 K": 0.876, "300 K": 0.949, "400 K": 1.05, "500 K": 1.11, "600 K": 1.15}}, "dielectric_response": {"method": "Perturbation theory in r²SCAN+rVV10 by our DFT code, on a shifted 2×2×2 mesh, with the ions' part from the harmonic modes at Γ. One soft mode can dominate that part in a cell.", "known_error": "These weren't themselves checked against measurements. In 356 oxide cells both constants were a median 2% above those of a method in VASP, whose static constant erred by about 25% against measured oxides. That one was 1.6 to 1.8 times too high for five of nine films with much La or Zr, and only 0.4 to 0.6 of the four highest measured constants, those of Nb₂O₅, SrTa₂O₆, LaLuO₃ and a bismuth borate.", "electronic_dielectric_constant": 2.32, "static_dielectric_constant": 4.67, "mean_born_charges_e": {"Al": 2.71, "B": 2.28, "O": -1.65, "Si": 3.2}}, "run_times": ["r²SCAN+rVV10 relaxation, perturbation theory with a field and Allen–Feldman sums in our DFT code (101 atoms): 397 s on 16 vCPUs (AMD EPYC)."]}